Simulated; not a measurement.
{"formula": "AlVO4", "space_group": "P-1", "property": "point defect", "of": {"defect": "interstitial H"}, "method": {"name": "DD-RSH-CAM supercell at one k-point, with the atoms held where r²SCAN left them after a search in PBEsol, and corrected for its size", "program": "Our DFT code for the hybrid's energies, with VASP 6.6.1 for the search and the defect's orbitals, our DFT code for the band gap and the permittivities, and pydefect 0.10.1 for the correction", "known_error": "This sort of defect wasn't checked systematically, but donors' levels deeper than 0.1 eV were 0.4 eV from measured ones on average, and anion vacancies' 0.2 eV. Those checks against measurement, and any on this hybrid's levels in the notes, took its energies from VASP, and weren't repeated with our DFT code's, which are used here."}, "notes": ["Charges from +1 to −1 were calculated, in a supercell of 108 atoms whose images lie 10.7 Å apart. There, at one mean-value k-point, away from Γ, VASP relaxed eleven defect structures with PBEsol, and then, with r²SCAN, the best at each charge that the defect held. A relaxation stops, often at its first step in the second functional, once it is predicted to gain under 4 meV more in the first or 8 meV in the second, and that gain is counted. One that runs out of steps may have up to 50 meV left. The size correction (after Kumagai and Oba) uses a static permittivity of 7.8 to 9.4 by axis.", "Only its likeliest places were calculated, so a lower one may have been missed. Only the nearest neighbours are listed, so longer bonds may be left out.", "The remaining notes are on the crystal's structure and ground state.", "In our tests on thirteen oxides of pentavalent V, the gap in r²SCAN was from 13% narrower than the measured one to 30% wider, and more often wider."], "caution": "Some of these results are doubtful; see the notes after them.", "values": {"host_band_gap_eV": 6.61, "stable_charges": [1, 0], "transition_levels": [{"charges": "+1/0", "above_valence_band_eV": 3.16, "below_conduction_band_eV": 3.45}]}, "structure": {"cell": {"a": 6.523, "b": 7.744, "c": 9.12, "alpha": 96.21, "beta": 107.21, "gamma": 101.43}, "sites": [["Al", "2i", 0.0372, 0.1926, 0.4924], ["Al", "2i", 0.2509, 0.8003, 0.0918], ["Al", "2i", 0.4609, 0.383, 0.7101], ["V", "2i", 0.0029, 0.4963, 0.7552], ["V", "2i", 0.196, 0.1002, 0.8438], ["V", "2i", 0.4831, 0.1997, 0.3751], ["O", "2i", 0.0426, 0.2007, 0.9255], ["O", "2i", 0.0492, 0.0233, 0.6427], ["O", "2i", 0.0492, 0.349, 0.3522], ["O", "2i", 0.1553, 0.3684, 0.6741], ["O", "2i", 0.1594, 0.5976, 0.9319], ["O", "2i", 0.2486, 0.6353, 0.2365], ["O", "2i", 0.2529, 0.7972, 0.5326], ["O", "2i", 0.2577, 0.935, 0.9342], ["O", "2i", 0.3546, 0.2267, 0.5239], ["O", "2i", 0.3582, 0.0093, 0.246], ["O", "2i", 0.4562, 0.2427, 0.8612], ["O", "2i", 0.4778, 0.3818, 0.2852]], "relaxed_in": "r²SCAN", "starting_structure": "a calculated one from the Materials Project"}, "ground_state": {"method": "r²SCAN", "program": "our DFT code", "energy_above_hull_meV_per_atom": 0, "magnetic_order": "none"}, "notes_on_the_results": {"notes": ["VASP then ran DD-RSH-CAM on three of the defect's structures and on the perfect cell, with the atoms held. Those are the states that were stable in r²SCAN or might become so, and the hybrid hasn't tested any other charge. The valence-band top is the perfect cell's highest level, moved by r²SCAN's step from its k-point to the true top, and the gap of 6.6 eV is DD-RSH-CAM's by our DFT code. DD-RSH-CAM's share of exact exchange falls from 100% at short range to 28% at long range, which is the inverse of the crystal's electronic permittivity, and is half way between at 0.3 Å. Where a band edge is made of d levels whose shell isn't full, DD-RSH-CAM's gap can be far too wide: by 1 to 3 eV in the monoxides from MnO to NiO (Liu et al., 2020, J. Phys.: Condens. Matter 32, 015502). In our tests it is 0.7 eV too wide in TiO₂, whose shell is empty, and in LiCoO₂, whose cobalt has no moment, it is 6.5 eV where HSE06 gives 4.2. Our DFT code then ran each of VASP's DD-RSH-CAM supercells again, with its own PAW files, starting from VASP's spins, and sought no other spin. The hybrid's energies and forces, the potentials for its size corrections and the perfect cell's levels are all our DFT code's. VASP's runs give only the shapes and heights of the defect's orbitals, which decide whether a state counts, and the atoms' shares of the spin.", "As the Fermi level rises through the gap, the defect's charge goes from +1 to 0. (+1/0) lies 3.16 eV above the valence-band top and 3.45 eV below the conduction-band bottom. No negative state was found to be stable in the gap.", "Counting from the valence-band top, the study from r²SCAN's energies, in HSE06's gap of 4.7 eV, has (+1/0) at 3.26 eV. That puts (+1/0) 1.45 eV below HSE06's conduction-band bottom.", "At a charge of +1, it has 1 O at 1.00 Å. At a charge of 0, with one unpaired electron and 88% of the atoms' spin on one V, it has 1 O at 0.99 Å.", "At a charge of +1, DD-RSH-CAM leaves a force of 1.4 eV/Å, net of any in the perfect cell, on an atom, so that state might gain up to some tenths of an eV by relaxing."]}, "run_times": {"this_property": ["Our DFT code, r²SCAN DFPT permittivity and Born charges with their ground state (36 atoms, 24 k-points, further k-points of its own for the field's response): 23 s on 16 vCPUs (AMD EPYC).", "Our DFT code, RPA@r²SCAN dielectric matrix at one q-point with its ground state (36 atoms, 2 k-points, 1,771 empty bands, 150 eV screening cutoff): 56 s on 16 vCPUs (AMD EPYC).", "Our DFT code, DD-RSH-CAM single point (36 atoms, 12 k-points): 2.7 min on 16 vCPUs (AMD EPYC).", "Our DFT code, DD-RSH-CAM's screened stand-in single point with band energies (36 atoms, 12 k-points, bands at 4 k-points): 4.1 min on 16 vCPUs (AMD EPYC).", "Our DFT code, r²SCAN single point (36 atoms, 24 k-points): 8 s on 16 vCPUs (AMD EPYC).", "Our DFT code, HSE06 single point with band energies (36 atoms, 12 k-points, bands at 4 k-points): 3.2 min on 16 vCPUs (AMD EPYC).", "Our DFT code, r²SCAN single point with band energies (36 atoms, 60 k-points, bands at 4 k-points): 13 s on 16 vCPUs (AMD EPYC).", "Our DFT code, r²SCAN DFPT Γ-point phonons, permittivity and Born charges with their ground state (36 atoms, 24 k-points, further k-points of its own for the field's response): 1.7 min on 16 vCPUs (AMD EPYC).", "pydefect, finite-size charge corrections, 15 runs: 2 to 4 s each on 4 vCPUs, summing to 34 s.", "Our DFT code, DD-RSH-CAM single point of a supercell, 4 runs (1 k-point): from 4.5 min (109 atoms) to 26 min (108 atoms) on 4 vCPUs (Intel Xeon), summing to 73 min.", "Its runs, timed or not, include those on the perfect crystal, and the semilocal search for the defect's structures."]}}